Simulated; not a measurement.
{"formula": "CsNaZn3O4", "space_group": "Cm", "property": "orbital make-up of the electronic states", "method": {"name": "r²SCAN, with Löwdin's projections of the states", "program": "our DFT code", "known_error": "In our tests on 61 crystals, our DFT code and VASP agreed within 0.05 eV on a centre and 1 point on a share nine times in ten, but another choice of orbitals often changes a share by 10 to 60% of itself, and typically moves a centre by 0.1 eV, or by 0.3 for an early metal's d and 0.7 for a metal's p."}, "notes": ["Our DFT code projects the states on free atoms' orbitals, made orthogonal by Löwdin's method, and our own script averages over energy, so counts and shares are approximate.", "A shell's centre is the mean energy of the middle 80% of its filled states, over all its element's atoms, and its marks are the means around their 10% and 90% points. Its count includes its share of the bonds, so a formally empty shell has one too.", "What a shell has below the lowest energy that is counted, as in the 2s bands of N, O and F, is left out, so its count can be short.", "In our tests against measurement (in arXiv:1505.05245 and arXiv:2007.11150), r²SCAN put the d states of Zn and Cd 1.6 to 3.2 eV too high.", "Energies are from the valence-band top, and states are counted down to −12 eV, or −17 for Cs 5p and Zn 3d. A shell may have gaps between its marks, so its centre is a mean and needn't be a level. Weight in a distant band can pull a mark far out, and the centre too.", "The shares of the highest filled and the lowest empty state are means over any states that are degenerate with them. Those within 0.3 eV can differ, since a flatter band nearby can outweigh that state.", "The empty d shell of Cs isn't projected on, so the other atoms' shares take in part of that weight.", "These states are calculated without spin–orbit coupling, which would split Cs 5p.", "The remaining notes are on the crystal's structure and ground state.", "The gap of an oxide of Zn, Cd, In or tetravalent Sn in r²SCAN is often half the real one."], "caution": "Some of these results are doubtful; see the notes after them.", "structure": {"cell": {"a": 11.921, "b": 3.505, "c": 8.35, "beta": 133}, "sites": [["Cs", "2a", 0, 0, 0], ["Na", "2a", 0.3869, 0, 0.5591], ["Zn", "2a", 0.1965, 0, 0.8356], ["Zn", "2a", 0.6383, 0, 0.4526], ["Zn", "2a", 0.8228, 0, 0.2083], ["O", "2a", 0.2053, 0, 0.6139], ["O", "2a", 0.4071, 0, 0.2081], ["O", "2a", 0.6434, 0, 0.872], ["O", "2a", 0.7517, 0, 0.3561]], "relaxed_in": "r²SCAN", "starting_structure": "a calculated one, made by putting other elements into a structure from the Materials Project or the Crystallography Open Database and relaxing it with the learned potential PET-OMat"}, "values": {"filled_shells": {"Cs 5p": {"electrons_per_atom": 5.9, "centre_eV": -7.65, "lower_mark_eV": -8.4, "upper_mark_eV": -5.7}, "Zn 3d": {"electrons_per_atom": 9.9, "centre_eV": -4.89, "lower_mark_eV": -5.7, "upper_mark_eV": -2.9}, "O 2p": {"electrons_per_atom": 5.4, "centre_eV": -2.19, "lower_mark_eV": -5.5, "upper_mark_eV": -0.5}}, "shares_within_0.3_eV_of_the_valence_band_top_percent": {"O 2p": 85, "Zn 3d": 13, "the rest": 3}, "shares_within_0.3_eV_of_the_conduction_band_bottom_percent": {"O 2p": 12, "Zn 3d": 1, "the rest": 87}, "shares_of_the_highest_filled_state_percent": {"O 2p": 86, "Zn 3d": 12, "the rest": 2}, "shares_of_the_lowest_empty_state_percent": {"O 2p": 7, "Zn 3d": 1, "the rest": 91}}, "ground_state": {"method": "r²SCAN", "program": "our DFT code", "energy_above_hull_meV_per_atom": 20, "magnetic_order": "none"}, "notes_on_the_results": {"notes": ["The highest energy at which Cs 5p holds most of the states is −6.42 eV, and the next band begins 0.35 eV above that.", "The rest of the states lies in shells that aren't named, such as most elements' outer s, or in no orbital, as between the atoms. At the conduction-band bottom it is so large that the named shells are a poor description. Most metals' empty p shells aren't projected on, so their neighbours' counts and shares take in part of that weight."]}, "run_times": {"this_property": ["Our DFT code, r²SCAN single point with density of states (9 atoms, 8×8×8 k-mesh, 17×17×17 k-mesh for the density of states): 99 s on 16 vCPUs (Intel Xeon)."]}}